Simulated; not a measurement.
{"material": "Pd₃B on ZnO(000-1)", "family": "contacts to zinc oxide and gallium oxide", "design": {"semiconductor": "ZnO", "face": "(000-1)", "contact": "Pd3B"}, "name": "Pd₃B on ZnO(000-1)", "semiconductor": "ZnO", "semiconductor_face": "(000-1)", "contact": "Pd3B", "contact_structure": "relaxed from COD 1511295", "contact_space_group": "Pnma", "spin": "none, so any magnetic order is left out", "terminating_element": null, "segregated_element": null, "method": "Periodic cells of alternating semiconductor and contact, each with two interfaces and its own orientation of the contact, which takes the strain. The learned potential PET-MAD chose each cell's endings and arrangement. Our DFT code then relaxed all but the semiconductor's middle in r²SCAN (PAW, 480 eV). A barrier joins r²SCAN's Fermi level to the bulk's HSE06 band edges through the electrostatic potential in that middle, with spin–orbit coupling in the valence edge. It is the named face's, and the interface energy is the mean of that face's and the opposite one's. The interface energy is against the bulk semiconductor and the strained contact, whose strain energy is the learned potential's, at the chemical potentials given, which are in the middle of any range that is left free, and against the pure element for any added atoms. That with no reservoir has each cell at the potentials that favour it least, of those that the two crystals allow. A relaxation has settled once its forces are under 0.12 eV/Å and the next step promises under 0.03 eV, or once they are under 0.35 eV/Å and two steps have gained under 0.03 eV.", "check_against_measurements": {"summary": "This method failed its comparison with measurements on such contacts. Against published electron barriers of 28 contacts on ZnO and β-Ga₂O₃, it was 0.57 eV off (root mean square), and 0.28 eV too low on average. The difference between two contacts was 0.75 eV off, which is worse than the 0.25 eV of predicting none, as it makes barriers vary with the metal far more than measured ones do. Compounds and interface energies are unchecked. That comparison came before the search was made to favour stoichiometric faces, and a rerun of most of its cases was still worse than predicting none. The calculated gaps of ZnO and β-Ga₂O₃ are only 2.50 and 4.19 eV, against a measured 3.35 (as quoted in Allen's thesis, University of Canterbury, 2008) and 4.88 (as quoted by Mock et al., Physical Review B 96, 245205, 2017), so hole barriers are probably too low. So these values are this method's, and aren't known to be a real contact's.", "properties": {}}, "notes": ["with one cell, the barrier is that of the arrangement found, and another search could give a different one", "on this polar face the barrier is rough, as the potential's slope in the semiconductor's middle is followed in a straight line to the face", "every interface is clean and at 0 K; the search lets the outer 3 to 4 Å of each crystal mix, which for a reactive metal can take up most or all of the contact, as that may be only 11 Å thick", "the search is short and can miss the lowest arrangement, and the barriers have no image lowering or band bending", "the k-mesh is shifted to leave out the zone's centre, so states at a band's very edge aren't sampled; a negative barrier means that the Fermi level lies in the band, and its size is rough", "VASP supplied the band edges' small steps from the k-mesh to the true extrema, and the spin–orbit shift", "in choosing the cells, any more or less O than a stoichiometric face has was priced at whichever end of the semiconductor's range of chemical potentials favours it least", "the search could add or remove outer atoms, so the element that meets the contact needn't be the one that usually ends this face"], "electron_barrier_eV": 0.52, "hole_barrier_eV": 1.98, "hse06_band_gap_eV": 2.5, "interface_energy_J_per_m2": 1.22, "interface_energy_with_no_reservoir_J_per_m2": 1.46, "values_are": "means over the cells", "cells_without_a_result": 0, "barrier_standard_error_eV": 0.27, "barrier_standard_error_is": "from the 0.27 eV by which such a contact's cells usually scatter", "chemical_potentials_against_the_elements_eV": {"Zn": -1.64, "O": -1.64, "Pd": -0.18, "B": -0.55}, "cells": [{"contact_face": "(010)", "contact_strains_percent": [2.3, 0.0], "area_angstrom2": 54.5, "formula": "B23O54Pd60Zn54", "electron_barrier_eV": 0.52, "hole_barrier_eV": 1.98, "interface_energy_J_per_m2": 1.22, "rough_electron_barrier_at_the_opposite_face_eV": -0.23, "k_mesh": [6, 4, 1], "largest_force_eV_per_angstrom": 0.11, "relaxation_settled": true, "thickest_mixed_layer_angstrom": 0.0, "contact_atoms": 83, "contact_atoms_over_3.6_angstrom_from_the_semiconductors": 61, "structure_from_the_learned_potential": {"lattice_angstrom": [[4.858, 2.805, 0.0], [-4.858, 8.415, 0.0], [-0.304, 1.238, 43.371]], "species": ["Pd", "Pd", "Pd", "Pd", "B", "B", "B", "B", "Pd", "Pd", "Pd", "Pd", "Pd", "Pd", "Pd", "Pd", "B", "Zn", "Zn", "Zn", "Zn", "Zn", "O", "O", "O", "O", "O", "Zn", "O", "Zn", "Zn", "Zn", "Zn", "Zn", "O", "Zn", "O", "O", "O", "O", "O", "Zn", "Zn", "Zn", "Zn", "Zn", "Zn", "O", "O", "O", "O", "O", "O", "Zn", "Zn", "Zn", "Zn", "Zn", "Zn", "O", "O", "O", "O", "O", "O", "Zn", "Zn", "Zn", "Zn", "Zn", "Zn", "O", "O", "O", "O", "O", "O", "Zn", "Zn", "Zn", "Zn", "Zn", "Zn", "O", "O", "O", "O", "O", "O", "Zn", "Zn", "Zn", "Zn", "Zn", "Zn", "O", "O", "O", "O", "O", "O", "Zn", "Zn", "Zn", "Zn", "Zn", "Zn", "O", "O", "O", "O", "O", "O", "Zn", "Zn", "Zn", "Zn", "Zn", "O", "O", "O", "O", "O", "O", "Zn", "B", "B", "Pd", "Pd", "Pd", "Pd", "Pd", "Pd", "Pd", "Pd", "B", "B", "B", "B", "Pd", "Pd", "Pd", "Pd", "Pd", "Pd", "Pd", "Pd", "B", "B", "Pd", "Pd", "Pd", "Pd", "B", "B", "Pd", "Pd", "Pd", "Pd", "Pd", "Pd", "Pd", "Pd", "B", "B", "Pd", "Pd", "B", "B", "Pd", "Pd", "Pd", "Pd", "Pd", "Pd", "Pd", "Pd", "Pd", "Pd", "B", "B", "Pd", "Pd", "Pd", "Pd", "B", "B", "Pd", "Pd", "Pd", "Pd"], "cartesian_positions_angstrom": [[4.596, 2.351, -15.45], [-0.046, 4.917, -15.444], [2.233, 6.568, -15.458], [-2.533, 9.107, -15.453], [-0.68, 8.895, -14.533], [1.828, 4.729, -14.485], [0.522, 1.269, -14.522], [-1.836, 5.423, -14.471], [1.148, 8.591, -13.468], [1.204, 2.968, -13.524], [-1.209, 7.155, -13.489], [3.635, 4.384, -13.42], [-1.335, 9.991, -12.867], [-1.106, 4.397, -12.862], [1.293, 5.865, -12.893], [-3.66, 8.43, -12.942], [0.248, 9.611, -11.626], [-2.845, 5.328, -11.035], [-1.928, 8.272, -10.981], [1.641, 2.878, -10.928], [3.153, 5.616, -10.872], [-0.016, 5.577, -10.704], [0.21, 9.273, -10.343], [-0.028, 3.674, -10.124], [-1.614, 6.567, -10.098], [3.148, 3.811, -10.052], [1.584, 6.518, -10.032], [-0.091, 0.61, -10.945], [-3.233, 9.459, -10.069], [-0.006, 3.723, -8.137], [-1.617, 6.556, -8.124], [3.218, 3.753, -8.08], [1.618, 6.543, -8.068], [-3.232, 9.382, -8.112], [4.862, 2.798, -7.551], [0.028, 9.359, -8.13], [-0.015, 5.6, -7.513], [-3.24, 5.63, -7.521], [-1.59, 8.442, -7.556], [-1.618, 2.813, -7.477], [1.609, 2.819, -7.478], [-3.238, 5.617, -5.52], [-1.615, 8.422, -5.544], [-1.618, 2.81, -5.5], [-0.006, 5.609, -5.527], [0.003, 0.002, -5.541], [1.616, 2.809, -5.502], [-0.002, 9.356, -4.923], [1.622, 0.929, -4.922], [1.613, 6.553, -4.914], [-1.621, 6.558, -4.92], [3.249, 3.738, -4.913], [0.001, 3.748, -4.9], [0.0, 9.35, -2.929], [1.619, 0.935, -2.929], [1.619, 6.545, -2.929], [-1.619, 6.545, -2.929], [3.239, 3.74, -2.929], [0.0, 3.74, -2.929], [-3.239, 5.61, -2.296], [-1.619, 8.415, -2.296], [-1.619, 2.805, -2.296], [0.0, 5.61, -2.296], [0.0, 0.0, -2.296], [1.619, 2.805, -2.296], [-3.239, 5.61, -0.316], [-1.619, 8.415, -0.316], [-1.619, 2.805, -0.316], [0.0, 5.61, -0.316], [0.0, 0.0, -0.316], [1.619, 2.805, -0.316], [0.0, 9.35, 0.316], [1.619, 0.935, 0.316], [1.619, 6.545, 0.316], [-1.619, 6.545, 0.316], [3.239, 3.74, 0.316], [0.0, 3.74, 0.316], [0.0, 9.35, 2.296], [1.619, 0.935, 2.296], [1.619, 6.545, 2.296], [-1.619, 6.545, 2.296], [3.239, 3.74, 2.296], [0.0, 3.74, 2.296], [-3.239, 5.61, 2.929], [-1.619, 8.415, 2.929], [-1.619, 2.805, 2.929], [0.0, 5.61, 2.929], [0.0, 0.0, 2.929], [1.619, 2.805, 2.929], [-3.24, 5.607, 4.906], [-1.622, 8.413, 4.91], [-1.614, 2.802, 4.894], [0.001, 5.598, 4.904], [-0.002, -0.004, 4.908], [1.61, 2.801, 4.907], [0.005, 9.349, 5.518], [1.61, 0.94, 5.524], [1.625, 6.532, 5.539], [-1.612, 6.531, 5.513], [3.229, 3.744, 5.542], [-0.008, 3.733, 5.564], [1.643, 6.523, 7.496], [3.223, 3.746, 7.502], [-0.045, 9.315, 7.509], [-0.034, 3.716, 7.537], [-1.607, 6.607, 7.492], [-3.189, 9.306, 7.511], [-1.614, 8.411, 8.1], [-3.224, 5.606, 8.091], [-0.008, 11.214, 8.105], [0.004, 5.595, 8.145], [1.598, 2.798, 8.146], [3.23, 5.592, 8.252], [-3.074, 5.607, 9.994], [4.837, 2.875, 10.02], [0.042, 5.852, 10.048], [1.76, 2.684, 10.063], [3.114, 5.508, 10.241], [1.646, 6.635, 10.772], [3.24, 3.663, 10.785], [1.481, 0.956, 10.84], [-1.58, 6.472, 10.873], [0.029, 3.772, 10.866], [0.181, 9.401, 10.891], [-2.031, 8.216, 11.486], [0.086, 3.661, 12.198], [0.087, 9.467, 12.214], [1.657, 7.777, 12.817], [0.824, 1.741, 12.879], [-0.465, 5.833, 12.851], [3.569, 2.643, 12.857], [-1.316, 3.272, 13.86], [-0.989, 8.375, 13.832], [-3.66, 7.514, 13.897], [1.464, 4.196, 13.94], [1.279, 6.263, 14.209], [-1.975, 6.313, 14.233], [0.418, 2.471, 14.719], [-0.86, 10.311, 14.676], [2.118, 1.651, 15.525], [4.144, 3.742, 15.54], [1.829, 7.848, 15.512], [-0.336, 5.998, 15.536], [2.208, 5.358, 16.58], [-0.198, 9.539, 16.547], [0.111, 3.399, 16.601], [-2.322, 7.576, 16.564], [0.587, 5.102, 18.001], [-1.864, 9.264, 17.915], [0.357, 7.219, 17.956], [2.756, 2.984, 17.967], [-1.64, 5.063, 17.961], [0.76, 0.843, 17.965], [-0.975, 2.107, 17.972], [-3.355, 6.325, 17.997], [2.257, 5.411, 19.318], [-0.184, 9.62, 19.276], [0.164, 3.406, 19.316], [-2.254, 7.631, 19.306], [-0.322, 5.932, 20.374], [2.099, 1.722, 20.391], [1.755, 7.947, 20.371], [4.182, 3.719, 20.385], [-1.987, 6.411, 21.722], [0.439, 2.198, 21.731], [1.569, 4.122, 21.776], [-0.861, 8.336, 21.762], [1.336, 6.264, 21.72], [-1.102, 10.474, 21.748], [-1.298, 3.474, 21.771], [-3.728, 7.678, 21.767], [-0.331, 5.91, 23.073], [2.1, 1.693, 23.091], [1.727, 7.954, 23.071], [4.16, 3.75, 23.088], [2.257, 5.45, 24.255], [-0.167, 9.65, 24.254], [0.195, 3.418, 24.251], [-2.238, 7.62, 24.261], [0.544, 5.079, 25.564], [-1.889, 9.28, 25.546], [0.379, 7.2, 25.47], [2.792, 2.987, 25.477], [-1.661, 5.125, 25.463], [0.762, 0.897, 25.489], [-0.987, 2.11, 25.54], [-3.41, 6.334, 25.577], [2.112, 5.144, 27.018], [-0.318, 9.354, 27.009], [-0.158, 3.445, 27.002], [-2.568, 7.645, 27.042]]}, "structure_relaxed_in_r2scan": {"lattice_angstrom": [[4.858, 2.805, 0.0], [-4.858, 8.415, 0.0], [-0.319, 1.244, 43.302]], "species": ["Pd", "Pd", "Pd", "Pd", "B", "B", "B", "B", "Pd", "Pd", "Pd", "Pd", "Pd", "Pd", "Pd", "Pd", "B", "Zn", "Zn", "Zn", "Zn", "Zn", "O", "O", "O", "O", "O", "Zn", "O", "Zn", "Zn", "Zn", "Zn", "Zn", "O", "Zn", "O", "O", "O", "O", "O", "Zn", "Zn", "Zn", "Zn", "Zn", "Zn", "O", "O", "O", "O", "O", "O", "Zn", "Zn", "Zn", "Zn", "Zn", "Zn", "O", "O", "O", "O", "O", "O", "Zn", "Zn", "Zn", "Zn", "Zn", "Zn", "O", "O", "O", "O", "O", "O", "Zn", "Zn", "Zn", "Zn", "Zn", "Zn", "O", "O", "O", "O", "O", "O", "Zn", "Zn", "Zn", "Zn", "Zn", "Zn", "O", "O", "O", "O", "O", "O", "Zn", "Zn", "Zn", "Zn", "Zn", "Zn", "O", "O", "O", "O", "O", "O", "Zn", "Zn", "Zn", "Zn", "Zn", "O", "O", "O", "O", "O", "O", "Zn", "B", "B", "Pd", "Pd", "Pd", "Pd", "Pd", "Pd", "Pd", "Pd", "B", "B", "B", "B", "Pd", "Pd", "Pd", "Pd", "Pd", "Pd", "Pd", "Pd", "B", "B", "Pd", "Pd", "Pd", "Pd", "B", "B", "Pd", "Pd", "Pd", "Pd", "Pd", "Pd", "Pd", "Pd", "B", "B", "Pd", "Pd", "B", "B", "Pd", "Pd", "Pd", "Pd", "Pd", "Pd", "Pd", "Pd", "Pd", "Pd", "B", "B", "Pd", "Pd", "Pd", "Pd", "B", "B", "Pd", "Pd", "Pd", "Pd"], "cartesian_positions_angstrom": [[4.644, 2.324, -15.439], [-0.036, 4.951, -15.4], [2.275, 6.537, -15.399], [-2.514, 9.127, -15.425], [-0.671, 8.892, -14.52], [1.822, 4.703, -14.46], [0.525, 1.243, -14.503], [-1.843, 5.418, -14.447], [1.15, 8.566, -13.454], [1.2, 2.947, -13.518], [-1.201, 7.147, -13.482], [3.64, 4.371, -13.424], [-1.349, 9.991, -12.857], [-1.078, 4.383, -12.854], [1.312, 5.857, -12.873], [-3.66, 8.379, -12.96], [0.228, 9.577, -11.62], [-2.813, 5.321, -11.062], [-1.964, 8.262, -11.011], [1.632, 2.883, -10.94], [3.145, 5.619, -10.881], [-0.007, 5.576, -10.713], [0.209, 9.297, -10.33], [-0.038, 3.676, -10.116], [-1.609, 6.571, -10.108], [3.142, 3.815, -10.059], [1.58, 6.533, -10.036], [-0.1, 0.649, -10.998], [-3.25, 9.457, -10.081], [-0.011, 3.723, -8.141], [-1.624, 6.561, -8.136], [3.212, 3.757, -8.095], [1.613, 6.55, -8.075], [-3.241, 9.385, -8.132], [4.856, 2.796, -7.553], [0.019, 9.365, -8.174], [-0.021, 5.603, -7.513], [-3.253, 5.639, -7.525], [-1.593, 8.448, -7.562], [-1.626, 2.816, -7.473], [1.605, 2.819, -7.474], [-3.242, 5.624, -5.529], [-1.613, 8.426, -5.556], [-1.618, 2.812, -5.501], [-0.007, 5.613, -5.529], [0.002, 0.0, -5.55], [1.617, 2.81, -5.503], [-0.004, 9.358, -4.916], [1.621, 0.928, -4.921], [1.612, 6.558, -4.914], [-1.623, 6.561, -4.921], [3.25, 3.739, -4.91], [0.0, 3.751, -4.899], [0.0, 9.35, -2.929], [1.619, 0.935, -2.929], [1.619, 6.545, -2.929], [-1.619, 6.545, -2.929], [3.239, 3.74, -2.929], [0.0, 3.74, -2.929], [-3.239, 5.61, -2.296], [-1.619, 8.415, -2.296], [-1.619, 2.805, -2.296], [0.0, 5.61, -2.296], [0.0, 0.0, -2.296], [1.619, 2.805, -2.296], [-3.239, 5.61, -0.316], [-1.619, 8.415, -0.316], [-1.619, 2.805, -0.316], [0.0, 5.61, -0.316], [0.0, 0.0, -0.316], [1.619, 2.805, -0.316], [0.0, 9.35, 0.316], [1.619, 0.935, 0.316], [1.619, 6.545, 0.316], [-1.619, 6.545, 0.316], [3.239, 3.74, 0.316], [0.0, 3.74, 0.316], [0.0, 9.35, 2.296], [1.619, 0.935, 2.296], [1.619, 6.545, 2.296], [-1.619, 6.545, 2.296], [3.239, 3.74, 2.296], [0.0, 3.74, 2.296], [-3.239, 5.61, 2.929], [-1.619, 8.415, 2.929], [-1.619, 2.805, 2.929], [0.0, 5.61, 2.929], [0.0, 0.0, 2.929], [1.619, 2.805, 2.929], [-3.235, 5.606, 4.908], [-1.62, 8.415, 4.914], [-1.611, 2.803, 4.899], [0.006, 5.601, 4.907], [0.0, -0.0, 4.91], [1.615, 2.805, 4.91], [0.01, 9.351, 5.511], [1.613, 0.943, 5.522], [1.629, 6.533, 5.543], [-1.609, 6.532, 5.51], [3.233, 3.746, 5.544], [-0.005, 3.736, 5.562], [1.646, 6.526, 7.505], [3.228, 3.747, 7.509], [-0.04, 9.318, 7.501], [-0.031, 3.72, 7.536], [-1.604, 6.607, 7.491], [-3.189, 9.312, 7.513], [-1.61, 8.414, 8.086], [-3.223, 5.61, 8.092], [-0.003, 11.211, 8.104], [0.006, 5.598, 8.15], [1.6, 2.801, 8.146], [3.236, 5.594, 8.252], [-3.068, 5.622, 9.996], [4.853, 2.874, 10.022], [0.034, 5.872, 10.053], [1.76, 2.691, 10.067], [3.12, 5.51, 10.249], [1.65, 6.643, 10.764], [3.25, 3.663, 10.774], [1.49, 0.964, 10.843], [-1.58, 6.497, 10.872], [0.024, 3.77, 10.884], [0.204, 9.416, 10.904], [-2.039, 8.228, 11.554], [0.076, 3.715, 12.22], [0.114, 9.436, 12.228], [1.707, 7.818, 12.832], [0.777, 1.766, 12.884], [-0.397, 5.853, 12.862], [3.561, 2.598, 12.848], [-1.292, 3.35, 13.914], [-0.94, 8.366, 13.867], [-3.661, 7.557, 13.934], [1.521, 4.186, 14.01], [1.309, 6.27, 14.219], [-1.963, 6.332, 14.232], [0.415, 2.479, 14.724], [-0.866, 10.309, 14.674], [2.104, 1.616, 15.502], [4.104, 3.755, 15.51], [1.792, 7.879, 15.516], [-0.333, 5.961, 15.535], [2.211, 5.393, 16.594], [-0.205, 9.577, 16.578], [0.126, 3.383, 16.622], [-2.289, 7.569, 16.585], [0.572, 5.092, 17.979], [-1.872, 9.263, 17.942], [0.32, 7.206, 17.948], [2.73, 2.973, 17.928], [-1.669, 5.045, 17.955], [0.734, 0.825, 17.926], [-0.979, 2.101, 17.984], [-3.38, 6.32, 17.975], [2.257, 5.426, 19.297], [-0.176, 9.625, 19.286], [0.176, 3.413, 19.314], [-2.251, 7.619, 19.292], [-0.32, 5.929, 20.381], [2.106, 1.726, 20.357], [1.753, 7.946, 20.38], [4.194, 3.728, 20.355], [-1.966, 6.404, 21.726], [0.464, 2.192, 21.713], [1.599, 4.155, 21.757], [-0.838, 8.358, 21.757], [1.337, 6.287, 21.73], [-1.09, 10.487, 21.712], [-1.261, 3.477, 21.758], [-3.684, 7.684, 21.753], [-0.336, 5.911, 23.061], [2.092, 1.699, 23.042], [1.733, 7.947, 23.061], [4.158, 3.732, 23.04], [2.263, 5.42, 24.253], [-0.169, 9.625, 24.257], [0.171, 3.427, 24.248], [-2.246, 7.636, 24.269], [0.528, 5.05, 25.562], [-1.913, 9.254, 25.571], [0.398, 7.155, 25.446], [2.795, 2.945, 25.431], [-1.691, 5.147, 25.449], [0.732, 0.916, 25.427], [-1.02, 2.093, 25.549], [-3.438, 6.332, 25.556], [2.092, 5.091, 26.998], [-0.337, 9.276, 26.998], [-0.206, 3.45, 26.978], [-2.648, 7.651, 27.025]]}}], "notes_on_the_results": {"notes": ["the search could add or remove atoms at the chemical potentials given, as if from a reservoir, and the interface energy includes what that gained; had the two crystals been their only source, with pure elements left over, the same cells would give 1.46 J/m², or less if those elements reacted in turn"]}, "run_times": ["structure search with the learned potential PET-MAD (191 atoms): 599 s on 16 vCPUs (Intel Xeon).", "r²SCAN relaxation in our DFT code (191 atoms): 222 s on 16 vCPUs (AMD EPYC).", "r²SCAN single point in our DFT code (191 atoms): 660 s on 60 vCPUs (AMD EPYC)."]}